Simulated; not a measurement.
{"formula": "Mg3CoPd2Sn3", "space_group": "P-62m", "property": "electric field gradients and quadrupole couplings", "method": {"name": "r²SCAN", "program": "our DFT code", "known_error": "In our tests on 74 crystals, none a known magnet or with a U, 83 quadrupole couplings lay typically 10% from the measured ones, but small ones can be far off, and in four salts with nearly degenerate d orbitals Fe's Mössbauer splittings were mostly 1.6 to 3 times too large."}, "notes": ["The gradients are for atoms at rest. Vzz is the tensor's principal value of largest size. A coupling is the size of eQVzz/h, for the isotope's tabulated quadrupole moment Q (Stone, IAEA, INDC(NDS)-0833, 2021).", "Spin–orbit coupling is left out, which can move the gradients at and beside Sn. In our tests it moved some heavy elements' by next to nothing, and Bi's in Bi₂Se₃ by over half.", "The gradient at Pd is what is left of large parts that cancel. In our repeats of gradients over 0.3 × 10²¹ V/m² that passed our other checks, our DFT code's and VASP's sizes differed by over a quarter at 3 of 36 sites of Pd and 12 of 55 of Pt.", "The gradients are those of the magnetic state, whose order, uneven filling of the orbitals or slight distortion can give a site a gradient or an asymmetry that the structure's symmetry forbids. Where it makes a site's atoms differ, the largest is given. An NQR line leaves out the hyperfine field of that order, which would split it.", "The remaining notes are on the crystal's structure and ground state.", "r²SCAN puts the magnetic metals Cr, Fe and Co too low in energy beside many of their compounds, so one that has been made can seem unstable, most of all where that element is among its competing phases. r²SCAN puts grey tin, the reference for Sn, about 0.1 eV per atom too far below white tin, the metal (against the real difference in Mehl et al., arXiv:2010.07168). So a metal's formation energy can be about 0.1 eV too high for each Sn atom, as our fit to measured intermetallics also finds, with a wide scatter. That changes its energy above the hull only where elemental Sn is a competing phase.", "r²SCAN can give a metal moments that are too large, or that the real one lacks, and can choose the wrong order."], "caution": "Some of these results are doubtful; see the notes after them.", "structure": {"cell": {"a": 7.55, "c": 3.289}, "sites": [["Mg", "3f", 0.3878, 0, 0], ["Co", "1a", 0, 0, 0], ["Pd", "2d", "1/3", "2/3", 0.5], ["Sn", "3g", 0.7291, 0, 0.5]], "relaxed_in": "r²SCAN", "starting_structure": "a calculated one from the Alexandria database"}, "values": {"sites": {"Mg": {"Vzz_1e21_V_per_m2": -0.62, "asymmetry": 0.44, "isotope": "25Mg", "quadrupole_coupling_size_MHz": 3.0, "highest_NQR_line_MHz": 0.868}, "Co": {"Vzz_1e21_V_per_m2": 9.7, "asymmetry": 0.01, "Vzz_axis": "along c", "isotope": "59Co", "quadrupole_coupling_size_MHz": 98.5, "highest_NQR_line_MHz": 21.1}, "Pd": {"Vzz_1e21_V_per_m2": 4.9, "asymmetry": 0.02, "isotope": "105Pd", "quadrupole_coupling_size_MHz": 78.3, "highest_NQR_line_MHz": 23.5}, "Sn": {"Vzz_1e21_V_per_m2": 10.2, "asymmetry": 0.54}}}, "ground_state": {"method": "r²SCAN", "program": "our DFT code", "energy_above_hull_meV_per_atom": 37, "magnetic_order": "antiferromagnetic", "kind_of_order_is_decided_in_this_method": false}, "notes_on_the_results": {"notes": ["By Löwdin's projections, Co's d orbitals hold 8.07 electrons, and dxy + dx²−y² − (dxz + dyz)/2 − dz² is +0.32, with z along the axis of Vzz. These counts move charge from anions to cations, so they compare only between sites with like neighbours, and to about 0.03 electron. A positive imbalance makes Vzz more positive, but uneven p orbitals, which aren't counted, often outweigh it.", "At Mg, Pd and Sn, a coarser mesh of k-points may change the gradient by up to a quarter, or by 0.04 × 10²¹ V/m² where it is small.", "The remaining notes are on the crystal's structure and ground state.", "The magnetic order is undecided, since the lowest states are too close to rank with confidence."]}, "run_times": {"this_property": ["Our DFT code, r²SCAN single point with electric field gradients, 2 runs (18 atoms, spin-polarised): 2.3 min (288 k-points) and 4.5 min (600 k-points) on 16 vCPUs (AMD EPYC).", "Our DFT code, r²SCAN single point (18 atoms, 360 k-points, spin-polarised): 4.0 min on 16 vCPUs (AMD EPYC).", "Together these used 2.9 vCPU-hours."]}}